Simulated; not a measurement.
{"formula": "HfTiMnRu", "space_group": "F-43m", "property": "orbital make-up of the electronic states", "method": {"name": "r²SCAN, with Löwdin's projections of the states", "program": "our DFT code", "known_error": "In our tests on 61 crystals, our DFT code and VASP agreed within 0.05 eV on a centre and 1 point on a share nine times in ten, but another choice of orbitals often changes a share by 10 to 60% of itself, and typically moves a centre by 0.1 eV, or by 0.3 for an early metal's d and 0.7 for a metal's p."}, "notes": ["Our DFT code projects the states on free atoms' orbitals, made orthogonal by Löwdin's method, and our own script averages over energy, so counts and shares are approximate.", "A shell's centre is the mean energy of the middle 80% of its filled states, over all its element's atoms, and its marks are the means around their 10% and 90% points. Its count includes its share of the bonds, so a formally empty shell has one too.", "Energies are from the Fermi level, and states are counted down to −12 eV, or −17 for Hf 5d and Ti 3d. A shell may have gaps between its marks, so its centre is a mean and needn't be a level. Weight in a distant band can pull a mark far out, and the centre too.", "Densities of states are of both spins, and are converged to about 5%, except beside narrow peaks and in dips. Those at the Fermi level are averaged over about 0.1 eV, so beside a steep edge they take in its tail.", "The rest of the states lies in shells that aren't named, such as most elements' outer s, or in no orbital, as between the atoms. Most metals' empty p shells aren't projected on, so their neighbours' counts and shares take in part of that weight.", "These states are calculated without spin–orbit coupling, which would split Hf 5d.", "The remaining notes are on the crystal's structure and ground state.", "r²SCAN can give a metal moments that are too large, or that the real one lacks, and can choose the wrong order."], "structure": {"cell": {"a": 6.25}, "sites": [["Hf", "4a", 0, 0, 0], ["Ti", "4b", 0.5, 0.5, 0.5], ["Mn", "4c", 0.25, 0.25, 0.25], ["Ru", "4d", 0.75, 0.75, 0.75]], "relaxed_in": "r²SCAN", "starting_structure": "a calculated one from the Alexandria database"}, "values": {"filled_shells": {"Hf 5d": {"electrons_per_atom": 3.1, "centre_eV": -2.48, "lower_mark_eV": -4.2, "upper_mark_eV": -0.6}, "Ti 3d": {"electrons_per_atom": 2.8, "centre_eV": -1.92, "lower_mark_eV": -3.9, "upper_mark_eV": -0.4}, "Mn 3d": {"electrons_per_atom": 5.9, "centre_eV": -1.6, "lower_mark_eV": -3.3, "upper_mark_eV": -0.3}, "Ru 4d": {"electrons_per_atom": 7.4, "centre_eV": -2.79, "lower_mark_eV": -4.0, "upper_mark_eV": -1.3}}, "states_at_the_fermi_level_per_eV_per_atom": 0.69, "mean_states_per_eV_per_atom_in_ranges_from_the_fermi_level": {"−1.5 to 0 eV": 1.06, "−0.3 to 0 eV": 0.89, "0 to 0.3 eV": 0.53, "0 to 1.5 eV": 0.68}, "shares_at_the_fermi_level_percent": {"Mn 3d": 49, "Ti 3d": 15, "Hf 5d": 11, "Ru 4d": 11, "the rest": 14}, "states_at_the_fermi_level_per_eV_per_atom_of_its_element": {"Hf 5d": 0.3, "Ti 3d": 0.42, "Mn 3d": 1.37, "Ru 4d": 0.29}}, "ground_state": {"method": "r²SCAN", "program": "our DFT code", "energy_above_hull_meV_per_atom": 110, "magnetic_order": "ferrimagnetic"}, "notes_on_the_results": {"notes": ["Within 1.5 eV of the Fermi level the density of states, per eV and atom and averaged over about 0.1 eV, is highest (1.49) at the lower end of that range. Within 1.5 eV of the Fermi level it is lowest (0.29) at +0.55 eV."]}, "run_times": {"this_property": ["Our DFT code, r²SCAN single point with density of states (4 atoms, 10×10×10 k-mesh, 18×18×18 k-mesh for the density of states, spin-polarised): 1.8 min on 4 vCPUs (Intel Xeon)."]}}